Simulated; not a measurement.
{"series": "Ru adatoms on graphene, under strain", "what_changes": "the biaxial strain", "about": "These values are gathered from the members' own records, and the series may have further members that aren't given here. A pair of members is compared in the methods that have both. The methods disagree on it if two put it in opposite orders, each by more than any stated margin, and it's otherwise too close to tell if one is within that margin. Signs are counted likewise. A percentage is null where the mean size is within the margin. Agreement between methods doesn't show that they're right.", "quantities": [{"quantity": "barrier for hopping, in the easiest direction, in eV", "methods_and_checks": ["Plane-wave PAW in the DFT code. Sites and paths were searched on a learned potential that was corrected to each member's first method, and were converged in every semilocal one, while any hybrid's values are single points. A barrier for hopping is the highest saddle on the lowest route that was found from the adatom's lowest site to a copy of it, less that site's energy. On flat faces, mostly of metals, r²SCAN+rVV10's barriers have a median error of 26% against 87 measurements, which misses our mark of 20%. Only 9 of them weren't on metals."], "members": [{"member": "no strain", "r²SCAN+rVV10": 0.499, "rev-vdW-DF2": 0.62, "PBEsol": 0.809}, {"member": "1.5% of biaxial tension", "r²SCAN+rVV10": 0.557, "rev-vdW-DF2": 0.673, "PBEsol": 0.873}, {"member": "3% of biaxial tension", "r²SCAN+rVV10": 0.609, "rev-vdW-DF2": 0.722, "PBEsol": 0.933}], "agreement": {"margin": 0.02, "all methods": {"on_each_member's_sign": {"agree": 3, "disagree": 0}, "on_each_pair's_order": {"agree": 3, "disagree": 0}}, "rev-vdW-DF2 against r²SCAN+rVV10": {"on_each_member's_sign": {"agree": 3, "disagree": 0}, "on_each_pair's_order": {"agree": 3, "disagree": 0}, "mean_difference": 0.117, "mean_absolute_difference_as_percent_of_the_mean_size": 21.0, "mean_absolute_difference_in_changes_between_members_as_percent_of_their_mean_size": 7.3}, "PBEsol against r²SCAN+rVV10": {"on_each_member's_sign": {"agree": 3, "disagree": 0}, "on_each_pair's_order": {"agree": 3, "disagree": 0}, "mean_difference": 0.317, "mean_absolute_difference_as_percent_of_the_mean_size": 57.1, "mean_absolute_difference_in_changes_between_members_as_percent_of_their_mean_size": 12.7}}}, {"quantity": "adsorption energy, in eV", "methods_and_checks": ["Plane-wave PAW in the DFT code. Sites and paths were searched on a learned potential that was corrected to each member's first method, and were converged in every semilocal one, while any hybrid's values are single points. An adsorption energy is from the clean slab and the free atom, and is negative where the atom binds. Against 26 measured adsorption energies of metal atoms, nearly all on metals, r²SCAN+rVV10's median error is 26% (0.53 eV; always guessing the measured median gives 15%), and it binds too strongly in 21. That misses our mark of 10%."], "members": [{"member": "no strain", "r²SCAN+rVV10": -1.402, "rev-vdW-DF2": -1.831, "PBEsol": -2.331}, {"member": "1.5% of biaxial tension", "r²SCAN+rVV10": -1.595, "rev-vdW-DF2": -2.013, "PBEsol": -2.532}, {"member": "3% of biaxial tension", "r²SCAN+rVV10": -1.788, "rev-vdW-DF2": -2.195, "PBEsol": -2.732}], "agreement": {"margin": 0.02, "all methods": {"on_each_member's_sign": {"agree": 3, "disagree": 0}, "on_each_pair's_order": {"agree": 3, "disagree": 0}}, "rev-vdW-DF2 against r²SCAN+rVV10": {"on_each_member's_sign": {"agree": 3, "disagree": 0}, "on_each_pair's_order": {"agree": 3, "disagree": 0}, "mean_difference": -0.418, "mean_absolute_difference_as_percent_of_the_mean_size": 26.2, "mean_absolute_difference_in_changes_between_members_as_percent_of_their_mean_size": 5.7}, "PBEsol against r²SCAN+rVV10": {"on_each_member's_sign": {"agree": 3, "disagree": 0}, "on_each_pair's_order": {"agree": 3, "disagree": 0}, "mean_difference": -0.937, "mean_absolute_difference_as_percent_of_the_mean_size": 58.7, "mean_absolute_difference_in_changes_between_members_as_percent_of_their_mean_size": 3.9}}}]}